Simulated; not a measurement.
{"formula": "MoCo2", "space_group": "Cmcm", "property": "electric field gradients and quadrupole couplings", "method": {"name": "r²SCAN", "program": "dft", "known_error": "In our tests on 74 crystals, none a known magnet or with a U, 83 quadrupole couplings lay typically 10% from the measured ones, but small ones can be far off, and in four salts with nearly degenerate d orbitals Fe's Mössbauer splittings were mostly 1.6 to 3 times too large."}, "notes": ["The gradients are for atoms at rest. Vzz is the tensor's principal value of largest size. A coupling is the size of eQVzz/h, for the isotope's tabulated quadrupole moment Q (Stone, IAEA, INDC(NDS)-0833, 2021). A site's number counts its element's sites in the structure's order.", "The gradients are those of the magnetic state, whose order, uneven filling of the orbitals or slight distortion can give a site a gradient or an asymmetry that the structure's symmetry forbids. Where it makes a site's atoms differ, the largest is given. An NQR line leaves out the hyperfine field of that order, which would split it.", "The remaining notes are on the crystal's structure and ground state.", "r²SCAN puts the magnetic metals Cr, Fe and Co too low in energy beside many of their compounds, so one that has been made can seem unstable, most of all where that element is among its competing phases.", "r²SCAN can give a metal moments that are too large, or that the real one lacks, and can choose the wrong order."], "caution": "Some of these results are doubtful; see the notes after them.", "values": {"sites": {"Mo": {"Vzz_1e21_V_per_m2": 1.45, "asymmetry": 0.15, "isotope": "95Mo", "quadrupole_coupling_size_MHz": 0.773, "highest_NQR_line_MHz": 0.231}, "Co1": {"Vzz_1e21_V_per_m2": -2.65, "asymmetry": 0.29, "Vzz_axis": "along c", "isotope": "59Co", "quadrupole_coupling_size_MHz": 26.9, "highest_NQR_line_MHz": 5.72}, "Co2": {"Vzz_1e21_V_per_m2": 4.08, "asymmetry": 0.05, "Vzz_axis": "towards a neighbouring Co", "isotope": "59Co", "quadrupole_coupling_size_MHz": 41.5, "highest_NQR_line_MHz": 8.89}}}, "structure": {"cell": {"a": 2.675, "b": 13.097, "c": 4.199}, "sites": [["Mo", "4c", 0, 0.1089, 0.25], ["Co", "4c", 0, 0.4414, 0.25], ["Co", "4c", 0, 0.7784, 0.25]], "relaxed_in": "r²SCAN", "starting_structure": "a calculated one from the Alexandria database"}, "ground_state": {"method": "r²SCAN", "program": "dft", "energy_above_hull_meV_per_atom": 177, "magnetic_order": "antiferromagnetic"}, "notes_on_the_results": {"notes": ["By Löwdin's projections, Co1's d orbitals hold 7.75 electrons, and dxy + dx²−y² − (dxz + dyz)/2 − dz² is −0.05, with z along the axis of Vzz; Co2's d orbitals hold 7.76 electrons, and dxy + dx²−y² − (dxz + dyz)/2 − dz² is +0.10, with z along the axis of Vzz. These counts move charge from anions to cations, so they compare only between sites with like neighbours, and to about 0.03 electron. A positive imbalance makes Vzz more positive, but uneven p orbitals, which aren't counted, often outweigh it.", "At Mo, a coarser mesh of k-points may change the gradient by up to a quarter, or by 0.04 × 10²¹ V/m² where it is small.", "The remaining notes are on the crystal's structure and ground state.", "Another structure of this formula, one built by analogy with a form of MoFe₂, in space group P6_3/mmc, lies 111 meV per atom below the crystal.", "In its magnetic order, a distortion strains the crystal by up to 0.8% and shifts atoms by up to 0.02 Å, which is averaged out in the structure that is given."]}, "run_times": {"this_property": ["r²SCAN single point with electric field gradients, 2 runs (12 atoms, spin-polarised): 32 s (630 k-points) and 86 s (1,260 k-points) on 16 vCPUs (AMD EPYC).", "r²SCAN single point (12 atoms, 640 k-points, spin-polarised): 56 s on 16 vCPUs (AMD EPYC).", "Together these used 46 vCPU-minutes."]}}